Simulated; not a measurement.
{"formula": "MoAs", "space_group": "Pnma", "property": "relaxed structure and formation energy", "method": {"name": "r²SCAN", "program": "dft", "known_error": "On compounds other than oxides and halides in our tests, it missed measured formation enthalpies by 0.06 eV per atom and volumes by 1.6% on average. Its competing phases and elements may have used one too. Put on one zero, their energies agreed within 0.13 meV per atom in nine of ten, but about one magnetic run in fifty ended in another state."}, "notes": ["A learned potential took the relaxation's first steps, and DFT finished it. No distortion of lower symmetry was looked for, except any that an order of spins or orbitals brings, so the crystal may be unstable against one.", "The hull is built from a list of measured and predicted phases of these elements, in the same method. Most of those were relaxed by a learned potential and then loosely by DFT, which in a few left the potential's cell as it was.", "In our tests the cohesive energies of 22 transition metals missed by 0.4 eV per atom on average, and a compound carries its elements' errors in proportion.", "The states at the Fermi level are averaged over about 0.1 eV.", "The formation energy is relative to bcc Mo and black As (not its usual form).", "A real form can lie above another if it is made at high pressure or temperature. DFT can also misrank two forms, as r²SCAN puts rutile above anatase, and hcp Co above bcc."], "structure": {"cell": {"a": 6.038, "b": 3.382, "c": 6.373}, "sites": [["Mo", "4c", 0.0143, 0.25, 0.1823], ["As", "4c", 0.189, 0.25, 0.5698]], "relaxed_in": "r²SCAN", "before_relaxation": {"source": "a calculated one from the Materials Project", "space_group": "Pnma", "cell": {"a": 6.033, "b": 3.384, "c": 6.375}, "sites": [["Mo", "4c", 0.0143, 0.25, 0.1827], ["As", "4c", 0.1887, 0.25, 0.5699]]}}, "values": {"formation_energy_eV_per_atom": -0.265, "energy_above_hull_meV_per_atom": 44, "cohesive_energy_eV_per_atom": 4.52, "band_gap_eV": 0.0, "states_at_fermi_level_per_eV_per_atom": 0.51, "unenhanced_sommerfeld_coefficient_mJ_per_K2_per_mol_of_atoms": 1.2, "density_g_per_cm3": 8.72, "volume_Å3_per_atom": 16.27, "magnetic_order": "none", "dimensions_of_bonding": 3, "is_polar": false, "nearest_neighbours_Å": {"Mo–As": 2.54}, "neighbours": {"Mo": "6 As at 2.54 to 2.69 Å and 4 Mo (2 at 2.88 and 2 at 3.14 Å) [MoAs₆ octahedron, angles 68 to 111°]", "As": "6 Mo at 2.54 to 2.69 Å and 2 As at 2.98 Å"}, "lowest_mixture_of_other_formulas": [{"formula": "Mo5As4", "space_group": "I4/m", "share_of_atoms": 0.643, "formation_energy_eV_per_atom": -0.315, "structure_is_from": "the Materials Project"}, {"formula": "Mo2As3", "space_group": "C2/m", "share_of_atoms": 0.357, "formation_energy_eV_per_atom": -0.299, "structure_is_from": "the Materials Project"}], "energy_above_that_mixture_meV_per_atom": 44}, "notes_on_the_results": {"notes": ["Through its 6 As, Mo shares faces with 2 Mo, edges with 6 Mo, and corners with 12 Mo (Mo–As–Mo 122 to 138°).", "Another structure of this formula, one built by analogy with a form of MoP, in space group P-6m2, lies 6 meV per atom below the crystal. That structure has a formation energy of −0.272 eV per atom and 16.1 Å³ per atom, and is listed with 2 atoms in its primitive cell. On its own mesh of k-points, that structure's gap is zero in r²SCAN.", "The relaxed crystal is itself among the listed phases, one from the Materials Project, and the Materials Project or the COD lists a sample in its space group.", "No lower state came from starting with parallel or opposed spins."]}, "run_times": {"relaxation_and_ground_state": ["r²SCAN single point, 12 runs: from 5 s (8 atoms, 270 k-points, light settings) to 35 s (16 atoms, 128 k-points, spin-polarised, light settings) on 4 vCPUs, summing to 2.6 min.", "r²SCAN relaxation (8 atoms, 300 k-points, 7 steps): 32 s on 4 vCPUs (Intel Xeon Platinum 8124M).", "r²SCAN single point with band energies (8 atoms, 350 k-points, bands at 292 k-points): 25 s on 4 vCPUs (Intel Xeon 6975P-C).", "Together these used 14 vCPU-minutes."]}}